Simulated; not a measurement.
{"material": "amorphous Sr₀.₇Hf₀.₃O₁.₃ on Si", "family": "amorphous insulators on silicon, germanium and other cubic channels", "design": {"channel": "Si", "host": "Sr", "guest": "Hf", "share": 0.3, "nitrogen": 0}, "what": "one periodic stack of amorphous Sr₀.₇Hf₀.₃O₁.₃ and Si(001), with two interfaces", "formula": "Hf14Sr33O77Si88", "method": "A stack is periodic, with two abrupt interfaces on Si(001), and has no native oxide, interlayer, hydrogen or fixed charge. The insulator has just enough extra anions to take the electrons of the faces' cut bonds. The insulator was melted and quenched between the faces by the learned potential PET-MAD, with every mass set to 25 u, under restraints that keep the channel whole, its back bonds free of anions, the anions apart and the film unpolarised. Then r²SCAN relaxed it for up to about eight steps at one k-point, with the channel's inner planes held, and lined up the two sides by the potentials at their atoms. The insulator's edges are medians over 6 cells of the glass alone, which PET-MAD quenched and r²SCAN relaxed. They are from PBE0 with 1/ε∞ of exact exchange, in one snapshot of PET-MAD's zero-point and 300 K vibrations. The channel's edges are HSE06's at r²SCAN's lattice, with the valence edge raised as spin–orbit coupling raises r²SCAN's. The code is our DFT code, but for the channel's lattice and spin–orbit shift and the glass's ε∞, which are VASP's.", "check_against_measurements": {"summary": "This method failed its check, against internal photoemission from one group on 12 channels and photoemission from seven groups on silicon. Between channels, a change in the insulator's conduction edge over the channel's valence edge was 0.68 eV off (root mean square), where 0.5 was allowed and predicting no change gives 0.70. A change of insulator was 0.69 eV off for electrons, against 0.64, and 0.87 for holes, against 0.92. Without silica, both were about twice as far off as predicting no change. Against internal photoemission, the conduction edges of insulators other than silica lay 0.5 eV too low on silicon, on average, and 0.5 eV too high on germanium. Barriers for holes were 0.7 eV too high on average, and Al₂O₃'s and HfO₂'s on silicon 0.9 to 2.3 eV too high. Nine of the alloy channels weren't compared, SiGe among them. The channel's gap, which the barrier for electrons subtracts, is unchecked, as are the density, the permittivity and the bonds.", "properties": {}}, "caveats": ["The potential feels no long-range field, and it sets where the ions near the interface end up, and so the interface's dipole. Melting eight pairs again in r²SCAN moved their mean barriers by up to 0.7 eV, and the standard errors leave that out.", "A stack has a gap if r²SCAN gives it over 0.3 eV at its one k-point. The others are averaged in, and the mean is unsound if they are the majority.", "By our own rule, a cell is partly crystallised if its cations' strongest Bragg peak is over half a perfect crystal's. Glassy ones have 0.15 to 0.4 of it, and some lie between.", "The hybrid's gaps of these glasses can miss those of real films by about 2 eV either way. Silica's is 9.9 eV against a measured 8.9 (Afanas'ev and Stesmans, 2000)."], "this_stack": {"electron_barrier_ev": 1.408, "hole_barrier_ev": 2.798, "r2scan_gap_at_one_k_point_ev": 1.159}, "mean_of_all_stacks": {"electron_barrier_ev": 1.361, "hole_barrier_ev": 2.845, "percent_with_a_gap": 100.0}, "partly_crystallised": false, "strongest_bragg_peak_of_the_cations": 0.286, "mean_atom_of_the_channel_faces": {"bonds_to_insulator_anions": 2.0, "bonds_to_insulator_cations": 0.0, "bonds_along_the_face": 0.0, "share_with_under_four_bonds": 0.0}, "largest_force_left_ev_angstrom": 0.103, "quench_ps": 13.8, "structure_from_learned_potential": {"lattice_angstrom": [[10.88, 0.0, 0.0], [0.0, 10.88, 0.0], [0.0, 0.0, 34.095]], "sites_fractional": [["Si", 0.0203, 0.0144, 0.4009], ["Si", 0.2147, 0.2345, 0.4003], ["Si", 0.9784, 0.4724, 0.4023], ["Si", 0.2633, 0.7615, 0.3992], ["Si", 0.4738, 0.9655, 0.3983], ["Si", 0.7649, 0.2679, 0.3973], ["Si", 0.52, 0.5113, 0.3989], ["Si", 0.7268, 0.7206, 0.4028], ["Si", 0.1168, 0.3735, 0.3587], ["Si", 0.3682, 0.1224, 0.3615], ["Si", 0.125, 0.8739, 0.3598], ["Si", 0.3741, 0.6204, 0.3604], ["Si", 0.6254, 0.3744, 0.3572], ["Si", 0.8741, 0.1194, 0.3602], ["Si", 0.6229, 0.8643, 0.3601], ["Si", 0.8754, 0.6223, 0.3625], ["Si", 0.9958, 0.2464, 0.3188], ["Si", 0.248, 0.9992, 0.3192], ["Si", 0.9979, 0.7485, 0.3207], ["Si", 0.248, 0.4977, 0.3201], ["Si", 0.496, 0.2464, 0.3201], ["Si", 0.7467, 0.9958, 0.3204], ["Si", 0.4972, 0.745, 0.319], ["Si", 0.7522, 0.5018, 0.3191], ["Si", 0.125, 0.125, 0.2792], ["Si", 0.375, 0.375, 0.2792], ["Si", 0.125, 0.625, 0.2792], ["Si", 0.375, 0.875, 0.2792], ["Si", 0.625, 0.125, 0.2792], ["Si", 0.875, 0.375, 0.2792], ["Si", 0.625, 0.625, 0.2792], ["Si", 0.875, 0.875, 0.2792], ["Si", 0.0, 0.0, 0.2393], ["Si", 0.25, 0.25, 0.2393], ["Si", 0.0, 0.5, 0.2393], ["Si", 0.25, 0.75, 0.2393], ["Si", 0.5, 0.0, 0.2393], ["Si", 0.75, 0.25, 0.2393], ["Si", 0.5, 0.5, 0.2393], ["Si", 0.75, 0.75, 0.2393], ["Si", 0.125, 0.375, 0.1994], ["Si", 0.375, 0.125, 0.1994], ["Si", 0.125, 0.875, 0.1994], ["Si", 0.375, 0.625, 0.1994], ["Si", 0.625, 0.375, 0.1994], ["Si", 0.875, 0.125, 0.1994], ["Si", 0.625, 0.875, 0.1994], ["Si", 0.875, 0.625, 0.1994], ["Si", 0.0, 0.25, 0.1595], ["Si", 0.25, 0.0, 0.1595], ["Si", 0.0, 0.75, 0.1595], ["Si", 0.25, 0.5, 0.1595], ["Si", 0.5, 0.25, 0.1595], ["Si", 0.75, 0.0, 0.1595], ["Si", 0.5, 0.75, 0.1595], ["Si", 0.75, 0.5, 0.1595], ["Si", 0.125, 0.125, 0.1197], ["Si", 0.375, 0.375, 0.1197], ["Si", 0.125, 0.625, 0.1197], ["Si", 0.375, 0.875, 0.1197], ["Si", 0.625, 0.125, 0.1197], ["Si", 0.875, 0.375, 0.1197], ["Si", 0.625, 0.625, 0.1197], ["Si", 0.875, 0.875, 0.1197], ["Si", 0.9996, 0.003, 0.0791], ["Si", 0.2486, 0.249, 0.078], ["Si", 0.005, 0.4972, 0.0789], ["Si", 0.246, 0.7501, 0.0781], ["Si", 0.499, 0.0041, 0.0795], ["Si", 0.7507, 0.2458, 0.0789], ["Si", 0.4984, 0.5023, 0.079], ["Si", 0.7462, 0.7505, 0.0796], ["Si", 0.1281, 0.373, 0.0353], ["Si", 0.3733, 0.1238, 0.0374], ["Si", 0.1216, 0.8812, 0.0381], ["Si", 0.3667, 0.6188, 0.0373], ["Si", 0.6231, 0.3719, 0.0405], ["Si", 0.8719, 0.1184, 0.0367], ["Si", 0.6223, 0.8798, 0.0394], ["Si", 0.8749, 0.6231, 0.0416], ["Si", 0.9818, 0.2593, 0.9972], ["Si", 0.2626, 0.9866, 0.9953], ["Si", 0.9773, 0.7674, 0.0021], ["Si", 0.275, 0.4732, 0.992], ["Si", 0.4874, 0.2642, 0.999], ["Si", 0.7683, 0.971, 0.9948], ["Si", 0.4729, 0.7716, 0.0036], ["Si", 0.7678, 0.4787, 0.0029], ["Sr", 0.6843, 0.4307, 0.4803], ["Sr", 0.7662, 0.2308, 0.933], ["O", 0.7107, 0.6936, 0.667], ["O", 0.3444, 0.5332, 0.7134], ["Hf", 0.9168, 0.6272, 0.8532], ["Hf", 0.4743, 0.13, 0.6453], ["O", 0.0618, 0.8396, 0.6735], ["O", 0.5417, 0.733, 0.9637], ["O", 0.5309, 0.0138, 0.4385], ["O", 0.2078, 0.705, 0.4385], ["Sr", 0.4341, 0.3392, 0.9091], ["O", 0.869, 0.369, 0.4139], ["O", 0.6663, 0.9756, 0.8243], ["O", 0.501, 0.4744, 0.6085], ["O", 0.5256, 0.7251, 0.8071], ["Sr", 0.1754, 0.4349, 0.8472], ["Sr", 0.4696, 0.2214, 0.4483], ["O", 0.2478, 0.2384, 0.883], ["O", 0.8705, 0.3686, 0.9878], ["Sr", 0.1844, 0.7913, 0.9196], ["O", 0.164, 0.3946, 0.524], ["O", 0.3615, 0.7855, 0.7398], ["O", 0.1206, 0.3105, 0.672], ["O", 0.7058, 0.2782, 0.8661], ["Hf", 0.9555, 0.3764, 0.665], ["Sr", 0.0237, 0.3035, 0.4857], ["O", 0.3521, 0.0159, 0.6682], ["Sr", 0.5644, 0.5375, 0.6792], ["Sr", 0.5812, 0.494, 0.8306], ["Sr", 0.2807, 0.7593, 0.6742], ["Sr", 0.7222, 0.7567, 0.5353], ["O", 0.9555, 0.1824, 0.8674], ["O", 0.9855, 0.7361, 0.5326], ["Sr", 0.7995, 0.4303, 0.7532], ["O", 0.6154, 0.816, 0.8906], ["Hf", 0.6446, 0.656, 0.9214], ["O", 0.0593, 0.7191, 0.7584], ["Hf", 0.6166, 0.1587, 0.824], ["O", 0.8026, 0.5117, 0.8199], ["O", 0.9431, 0.5057, 0.7039], ["O", 0.9586, 0.4425, 0.8778], ["O", 0.0446, 0.7039, 0.9662], ["O", 0.7903, 0.8494, 0.6051], ["Sr", 0.1015, 0.5648, 0.5643], ["Sr", 0.3587, 0.008, 0.7426], ["O", 0.3857, 0.3694, 0.9839], ["O", 0.3591, 0.5681, 0.5388], ["O", 0.8488, 0.935, 0.7352], ["O", 0.5514, 0.7671, 0.5795], ["Hf", 0.0184, 0.8666, 0.7289], ["O", 0.7065, 0.5495, 0.5332], ["O", 0.3666, 0.8723, 0.9866], ["O", 0.1316, 0.9835, 0.7515], ["O", 0.7761, 0.2346, 0.7922], ["O", 0.4932, 0.0748, 0.8676], ["Hf", 0.0958, 0.1108, 0.9017], ["Hf", 0.6238, 0.8158, 0.6335], ["O", 0.4878, 0.2579, 0.6852], ["Sr", 0.0008, 0.5084, 0.9423], ["O", 0.6297, 0.608, 0.4127], ["O", 0.7459, 0.0024, 0.5211], ["O", 0.3067, 0.5391, 0.796], ["Hf", 0.4243, 0.6284, 0.5897], ["Sr", 0.944, 0.9384, 0.5573], ["Sr", 0.4979, 0.9752, 0.9329], ["O", 0.8018, 0.2827, 0.5272], ["O", 0.9927, 0.0865, 0.6023], ["Sr", 0.8068, 0.0792, 0.6345], ["O", 0.5451, 0.5332, 0.8966], ["Sr", 0.16, 0.1031, 0.6439], ["O", 0.7251, 0.0174, 0.9517], ["Hf", 0.676, 0.1622, 0.5394], ["Hf", 0.4201, 0.6324, 0.7623], ["O", 0.3443, 0.2123, 0.6129], ["Sr", 0.7354, 0.8082, 0.782], ["Sr", 0.3705, 0.3393, 0.5545], ["O", 0.8235, 0.6701, 0.9005], ["O", 0.2559, 0.6077, 0.6161], ["Sr", 0.31, 0.4058, 0.6538], ["O", 0.6095, 0.9885, 0.657], ["O", 0.576, 0.5195, 0.7535], ["O", 0.2277, 0.5085, 0.9489], ["O", 0.8923, 0.7871, 0.8276], ["O", 0.9277, 0.4771, 0.6169], ["O", 0.3603, 0.8367, 0.8802], ["O", 0.0079, 0.3666, 0.7977], ["Sr", 0.7149, 0.1147, 0.7285], ["O", 0.0295, 0.505, 0.4456], ["O", 0.9697, 0.9576, 0.4412], ["Sr", 0.9124, 0.6937, 0.6459], ["O", 0.8245, 0.2611, 0.683], ["O", 0.6363, 0.1771, 0.5962], ["O", 0.3697, 0.9634, 0.8105], ["O", 0.1103, 0.1312, 0.4131], ["O", 0.254, 0.2954, 0.4415], ["O", 0.7736, 0.7698, 0.4449], ["Sr", 0.0499, 0.1401, 0.793], ["Sr", 0.4217, 0.3237, 0.7572], ["O", 0.8666, 0.8595, 0.9869], ["O", 0.4788, 0.4491, 0.4399], ["Sr", 0.2757, 0.5153, 0.472], ["O", 0.5448, 0.2139, 0.9579], ["O", 0.1634, 0.043, 0.8486], ["O", 0.0112, 0.2186, 0.952], ["O", 0.7268, 0.5315, 0.9609], ["O", 0.5441, 0.1406, 0.7695], ["O", 0.4715, 0.7121, 0.6475], ["Sr", 0.1768, 0.8245, 0.8175], ["Hf", 0.3271, 0.1317, 0.8377], ["O", 0.2326, 0.033, 0.9512], ["Sr", 0.1255, 0.5144, 0.7476], ["Sr", 0.998, 0.7351, 0.4633], ["Sr", 0.8225, 0.9112, 0.8836], ["O", 0.5365, 0.2482, 0.5138], ["O", 0.262, 0.2054, 0.7885], ["Sr", 0.7257, 0.4248, 0.5852], ["Sr", 0.7481, 0.9964, 0.4504], ["Hf", 0.4956, 0.8726, 0.8445], ["O", 0.7008, 0.2215, 0.4373], ["Hf", 0.8725, 0.3293, 0.8403], ["O", 0.3678, 0.8654, 0.409], ["O", 0.0259, 0.9511, 0.9085], ["O", 0.0975, 0.6503, 0.8625], ["O", 0.4695, 0.2878, 0.8309]]}, "structure_after_r2scan": {"lattice_angstrom": [[10.88, 0.0, 0.0], [0.0, 10.88, 0.0], [0.0, 0.0, 34.095]], "sites_fractional": [["Si", 0.022, 0.0162, 0.4012], ["Si", 0.217, 0.2341, 0.3999], ["Si", 0.9798, 0.4731, 0.4017], ["Si", 0.2658, 0.7632, 0.3992], ["Si", 0.4744, 0.9666, 0.3986], ["Si", 0.7671, 0.2691, 0.3971], ["Si", 0.5222, 0.5129, 0.3986], ["Si", 0.7279, 0.7222, 0.4025], ["Si", 0.1184, 0.3733, 0.3587], ["Si", 0.3694, 0.1223, 0.3614], ["Si", 0.1261, 0.8749, 0.36], ["Si", 0.3749, 0.6209, 0.3604], ["Si", 0.6267, 0.375, 0.3572], ["Si", 0.8755, 0.12, 0.3603], ["Si", 0.623, 0.8656, 0.3601], ["Si", 0.8764, 0.6236, 0.3624], ["Si", 0.9966, 0.2469, 0.3187], ["Si", 0.2485, 0.9996, 0.3192], ["Si", 0.999, 0.7497, 0.3206], ["Si", 0.2487, 0.4982, 0.3199], ["Si", 0.4967, 0.2468, 0.32], ["Si", 0.7473, 0.9964, 0.3203], ["Si", 0.4979, 0.7454, 0.319], ["Si", 0.7529, 0.5025, 0.319], ["Si", 0.125, 0.125, 0.2792], ["Si", 0.375, 0.375, 0.2792], ["Si", 0.125, 0.625, 0.2792], ["Si", 0.375, 0.875, 0.2792], ["Si", 0.625, 0.125, 0.2792], ["Si", 0.875, 0.375, 0.2792], ["Si", 0.625, 0.625, 0.2792], ["Si", 0.875, 0.875, 0.2792], ["Si", 0.0, 0.0, 0.2393], ["Si", 0.25, 0.25, 0.2393], ["Si", 0.0, 0.5, 0.2393], ["Si", 0.25, 0.75, 0.2393], ["Si", 0.5, 0.0, 0.2393], ["Si", 0.75, 0.25, 0.2393], ["Si", 0.5, 0.5, 0.2393], ["Si", 0.75, 0.75, 0.2393], ["Si", 0.125, 0.375, 0.1994], ["Si", 0.375, 0.125, 0.1994], ["Si", 0.125, 0.875, 0.1994], ["Si", 0.375, 0.625, 0.1994], ["Si", 0.625, 0.375, 0.1994], ["Si", 0.875, 0.125, 0.1994], ["Si", 0.625, 0.875, 0.1994], ["Si", 0.875, 0.625, 0.1994], ["Si", 0.0, 0.25, 0.1595], ["Si", 0.25, 0.0, 0.1595], ["Si", 0.0, 0.75, 0.1595], ["Si", 0.25, 0.5, 0.1595], ["Si", 0.5, 0.25, 0.1595], ["Si", 0.75, 0.0, 0.1595], ["Si", 0.5, 0.75, 0.1595], ["Si", 0.75, 0.5, 0.1595], ["Si", 0.125, 0.125, 0.1197], ["Si", 0.375, 0.375, 0.1197], ["Si", 0.125, 0.625, 0.1197], ["Si", 0.375, 0.875, 0.1197], ["Si", 0.625, 0.125, 0.1197], ["Si", 0.875, 0.375, 0.1197], ["Si", 0.625, 0.625, 0.1197], ["Si", 0.875, 0.875, 0.1197], ["Si", 1.0, 0.0035, 0.0795], ["Si", 0.2493, 0.2497, 0.0785], ["Si", 0.0051, 0.4979, 0.0791], ["Si", 0.2472, 0.7503, 0.0783], ["Si", 0.4999, 0.0039, 0.0799], ["Si", 0.7507, 0.247, 0.0792], ["Si", 0.4979, 0.5032, 0.0793], ["Si", 0.7479, 0.7504, 0.0798], ["Si", 0.1304, 0.3752, 0.0361], ["Si", 0.3766, 0.1269, 0.0383], ["Si", 0.1254, 0.8845, 0.0389], ["Si", 0.3686, 0.6207, 0.0373], ["Si", 0.6245, 0.3752, 0.0411], ["Si", 0.8738, 0.1215, 0.0374], ["Si", 0.6247, 0.8809, 0.0402], ["Si", 0.8786, 0.6264, 0.0416], ["Si", 0.9847, 0.2636, 0.9983], ["Si", 0.2681, 0.9901, 0.9966], ["Si", 0.982, 0.7736, 0.0024], ["Si", 0.2757, 0.4753, 0.9926], ["Si", 0.4888, 0.2686, 0.9998], ["Si", 0.7703, 0.9745, 0.9964], ["Si", 0.4767, 0.7738, 0.0042], ["Si", 0.7694, 0.4823, 0.0038], ["Sr", 0.6912, 0.4369, 0.4783], ["Sr", 0.7697, 0.2355, 0.9348], ["O", 0.7267, 0.7004, 0.663], ["O", 0.356, 0.541, 0.7142], ["Hf", 0.9244, 0.6433, 0.8543], ["Hf", 0.4868, 0.1378, 0.6446], ["O", 0.0707, 0.8561, 0.6736], ["O", 0.5459, 0.7379, 0.964], ["O", 0.5323, 0.0158, 0.4387], ["O", 0.2101, 0.706, 0.4386], ["Sr", 0.4505, 0.3448, 0.9082], ["O", 0.8703, 0.3708, 0.4138], ["O", 0.6767, 0.9914, 0.8265], ["O", 0.5067, 0.4845, 0.609], ["O", 0.5342, 0.7433, 0.8056], ["Sr", 0.1851, 0.4541, 0.8497], ["Sr", 0.4733, 0.2237, 0.4473], ["O", 0.2596, 0.2516, 0.8832], ["O", 0.8727, 0.3721, 0.9893], ["Sr", 0.1893, 0.8056, 0.9187], ["O", 0.1757, 0.3965, 0.5231], ["O", 0.3504, 0.7959, 0.7417], ["O", 0.1299, 0.3135, 0.6668], ["O", 0.7184, 0.2874, 0.8678], ["Hf", 0.9675, 0.3878, 0.6631], ["Sr", 0.0335, 0.3054, 0.4847], ["O", 0.3623, 0.0244, 0.6669], ["Sr", 0.5781, 0.549, 0.6786], ["Sr", 0.5865, 0.515, 0.8295], ["Sr", 0.2918, 0.7808, 0.6729], ["Sr", 0.7217, 0.7629, 0.5323], ["O", 0.971, 0.2017, 0.8671], ["O", 0.9899, 0.7372, 0.5312], ["Sr", 0.8148, 0.4516, 0.7543], ["O", 0.6212, 0.8244, 0.891], ["Hf", 0.6521, 0.665, 0.9218], ["O", 0.0451, 0.7338, 0.7588], ["Hf", 0.6281, 0.174, 0.8243], ["O", 0.8095, 0.5287, 0.8216], ["O", 0.9623, 0.5114, 0.7038], ["O", 0.9685, 0.4599, 0.8785], ["O", 0.0509, 0.7161, 0.9656], ["O", 0.7995, 0.8604, 0.602], ["Sr", 0.1182, 0.5727, 0.5623], ["Sr", 0.3605, 0.0247, 0.7425], ["O", 0.3873, 0.3729, 0.9842], ["O", 0.3586, 0.5799, 0.5405], ["O", 0.8548, 0.9565, 0.7344], ["O", 0.5566, 0.7787, 0.5788], ["Hf", 0.0212, 0.8829, 0.7285], ["O", 0.699, 0.5554, 0.5325], ["O", 0.3707, 0.8753, 0.9879], ["O", 0.1354, 0.992, 0.7544], ["O", 0.7832, 0.2564, 0.7925], ["O", 0.5009, 0.0891, 0.8683], ["Hf", 0.106, 0.1257, 0.9017], ["Hf", 0.6363, 0.8255, 0.6314], ["O", 0.5005, 0.2609, 0.6859], ["Sr", 0.9988, 0.5203, 0.9442], ["O", 0.6308, 0.6101, 0.4131], ["O", 0.7509, 0.0109, 0.5191], ["O", 0.3225, 0.5532, 0.7972], ["Hf", 0.4316, 0.6392, 0.5903], ["Sr", 0.9512, 0.9449, 0.5511], ["Sr", 0.4994, 0.9828, 0.9333], ["O", 0.8101, 0.293, 0.5259], ["O", 0.0033, 0.0881, 0.5973], ["Sr", 0.8214, 0.0857, 0.6317], ["O", 0.5545, 0.5435, 0.8961], ["Sr", 0.1728, 0.112, 0.6374], ["O", 0.7267, 0.0222, 0.9534], ["Hf", 0.6849, 0.1716, 0.5373], ["Hf", 0.4281, 0.6471, 0.7616], ["O", 0.3596, 0.222, 0.6119], ["Sr", 0.7475, 0.8282, 0.7827], ["Sr", 0.3828, 0.3499, 0.5536], ["O", 0.833, 0.6811, 0.9027], ["O", 0.2649, 0.6214, 0.6175], ["Sr", 0.3198, 0.4157, 0.6538], ["O", 0.6225, 0.9983, 0.6553], ["O", 0.5883, 0.5374, 0.753], ["O", 0.2257, 0.5131, 0.9502], ["O", 0.8953, 0.8043, 0.8306], ["O", 0.9393, 0.4897, 0.6157], ["O", 0.3692, 0.8518, 0.8802], ["O", 0.0177, 0.3862, 0.7987], ["Sr", 0.7187, 0.1355, 0.7257], ["O", 0.0315, 0.5061, 0.4451], ["O", 0.9721, 0.9594, 0.4418], ["Sr", 0.9283, 0.7087, 0.6413], ["O", 0.8342, 0.2741, 0.6788], ["O", 0.6489, 0.1873, 0.5942], ["O", 0.3806, 0.9779, 0.8102], ["O", 0.1124, 0.1322, 0.4138], ["O", 0.2574, 0.2963, 0.441], ["O", 0.775, 0.7708, 0.4448], ["Sr", 0.0593, 0.1576, 0.7939], ["Sr", 0.4333, 0.3376, 0.7575], ["O", 0.8688, 0.8636, 0.9879], ["O", 0.4812, 0.4516, 0.44], ["Sr", 0.2806, 0.5178, 0.4705], ["O", 0.5492, 0.2185, 0.9591], ["O", 0.1748, 0.0564, 0.8489], ["O", 0.0161, 0.2258, 0.953], ["O", 0.7297, 0.5348, 0.9615], ["O", 0.5545, 0.1524, 0.7701], ["O", 0.4841, 0.7238, 0.648], ["Sr", 0.1869, 0.8423, 0.8157], ["Hf", 0.3376, 0.1453, 0.8375], ["O", 0.2415, 0.039, 0.9524], ["Sr", 0.1344, 0.5359, 0.7493], ["Sr", 0.0001, 0.7354, 0.4614], ["Sr", 0.8274, 0.9228, 0.8866], ["O", 0.5444, 0.2565, 0.5126], ["O", 0.2734, 0.2166, 0.7875], ["Sr", 0.7366, 0.4327, 0.5841], ["Sr", 0.7497, 0.9987, 0.4482], ["Hf", 0.5052, 0.8876, 0.8446], ["O", 0.7035, 0.2229, 0.4373], ["Hf", 0.8813, 0.3465, 0.8414], ["O", 0.3691, 0.8669, 0.4105], ["O", 0.0327, 0.9675, 0.9085], ["O", 0.1061, 0.6684, 0.8613], ["O", 0.4814, 0.3026, 0.8311]]}, "definitions": "The barrier for holes is the channel's valence edge less the insulator's, and that for electrons is the insulator's conduction edge less the channel's. By our own rule, the glass's valence edge passes over one filled level for every 20 anions, which in oxides usually puts it 0.2 to 0.7 eV under the highest, and with nitrogen can put it further. Its conduction edge passes over up to as many empty levels that are spread over fewer than ten atoms.", "run_times": ["r²SCAN and HSE06 on the channel's crystal in our DFT code (8 atoms): 26 s on 16 vCPUs (Intel Xeon).", "melt, quench and vibrations of the glass with PET-MAD, 6 runs (99 atoms): 1,727 to 2,499 s each on 4 vCPUs (AMD EPYC).", "r²SCAN relaxation of the glass in our DFT code, 6 runs (99 atoms): 224 to 1,028 s each on 16 vCPUs (AMD EPYC, Intel Xeon).", "levels of the glass in our DFT code, once with HSE06 and twice with dielectric-dependent PBE0, 6 runs (99 atoms): 492 to 1,170 s each on 16 vCPUs (AMD EPYC, Intel Xeon).", "melt and quench of the insulator on the channel with PET-MAD, 10 runs (212 atoms): 420 to 1,665 s each on 16 vCPUs (AMD EPYC, Intel Xeon).", "r²SCAN relaxation of the stack in our DFT code, 10 runs (212 atoms): 144 to 443 s each on 16 vCPUs (AMD EPYC, Intel Xeon)."]}